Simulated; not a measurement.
{"title": "F₂ breaking the C–Si dimer bond of (*Si)₂(*SiF)CF, on Si(100)-(2×1), with one F on each dimer atom", "sort": "cleavage of a dimer bond", "process": "chemical etching, by neutral molecules or atoms in a vacuum, with no ions, light or solvent", "equation": "(*Si)₂(*SiF)CF + F₂(g) → (*Si)₂CF₂ + *SiF₂", "notation": "A star marks an atom that is bound to the rest of the solid, a dot a dangling bond, and (g) one molecule or atom in the gas.", "surface": "Si(100)-(2×1), with one F on each dimer atom. C took the place of the reacting Si atom.", "molecules": ["F₂, fluorine"], "series": [{"series": "A molecule breaks one of a surface atom's bonds (the etchant: F₂; the proton's relay: none; the surface: Si(100)-(2×1), with one F on each dimer atom; the site: 1; the atom's end groups: F; the atom's bonds to the solid: 3; the reacting element: C; the kind of bond: one to the solid)", "what_changes": "the bond", "here": "to *SiF (a dimer bond)"}, {"series": "A molecule breaks one of a surface atom's bonds (the etchant: F₂; the proton's relay: none; the surface: Si(100)-(2×1), with one F on each dimer atom; the site: 1; the bond: to *SiF (a dimer bond); the atom's end groups: F; the atom's bonds to the solid: 3)", "what_changes": "the reacting element", "here": "C"}, {"series": "A molecule breaks one of a surface atom's bonds (the etchant: F₂; the proton's relay: none; the surface: Si(100)-(2×1), with one F on each dimer atom; the site: 1; the atom's end groups at first: F; the reacting element: C; the kind of bond: one to the solid; the earlier steps' gas: F₂)", "what_changes": "the number of earlier steps on that atom, and where an atom has unlike bonds the one that breaks", "here": "0, (*Si)₂(*SiF)CF, bond to *SiF (a dimer bond)"}, {"series": "A molecule breaks one of a surface atom's bonds (the etchant: X₂; the proton's relay: none; the surface: Si(100)-(2×1), with one X on each dimer atom; the site: 1; the bond: to *SiX (a dimer bond); the atom's end groups: X; the atom's bonds to the solid: 3; the reacting element: C)", "what_changes": "the halogen X", "here": "F"}], "method": {"slab": "The slab was cut from the bulk crystal, with 7 atomic layers and an H-capped back. The lowest 2 layers and their H are held. For this record DFT relaxed all but the 32 held atoms of the slab's 80 (Si₅₅CH₁₆F₈), in a periodic cell of 10.87 by 10.87 Å at 90° (1.18 nm²) that is 22.5 Å high. The cell's sides and the held atoms' places were set beforehand, with our DFT code, another plane-wave PAW code.", "dft": "Plane-wave PAW DFT in VASP 6.6.1, with a cutoff of 500 eV, a 2×2 mesh of k-points shifted from Γ by 0.5 and 0.5 of a step, Gaussian smearing of 0.01 eV and a dipole correction. Each gas is one molecule in a box, at the same cutoff. The PAW datasets are VASP's C_GW_new, F_GW_new, H_GW and Si, whose projectors are applied in real space on slabs. Structures were converged on r²SCAN+rVV10's own forces, to 0.03 eV/Å unless a doubt says otherwise, by our optimiser, in which a learned potential only chooses the next point. Each energy is then a single point from a fresh start, with its total moment held at a whole number. Where a closed shell on a slab had orbitals that polarise easily, or a narrow gap, a start with opposed moments was tried too, and a triplet if that won, if the gap was narrow or, in r²SCAN+rVV10, if one atom had filled and empty levels close together. A molecule with a small gap was tried at other total moments. Other methods began from r²SCAN+rVV10's moments, and on a slab kept an open shell's total. The lowest state is given, and that search can miss a lower one. The values in HSE06-D3(BJ), rev-vdW-DF2 and RPBE are such single points on r²SCAN+rVV10's structures, and not those methods' own minima or saddles. RPBE has no dispersion term, so can put a state that dispersion binds, as it does a large adsorbed molecule, far too high. Short launches in RPBE start each run, seed its spins, and print the charges of r²SCAN+rVV10's orbitals, which they then hold still. Their energies and forces, of which VASP can warn, aren't used. HSE06's exact exchange is on VASP's coarser grid (PRECFOCK = Fast), which by an estimate puts about 1% of such cases off by 0.02 to 0.05 eV, or over 10% of a small value.", "search": "Paths were searched with the potential PET-MAD (PET-MAD-S 1.6, learned from r²SCAN without spin), with D3(BJ) added. From 1 choice of reacting atoms it relaxed 80 poses with the bonds half made, tried to climb from 2 of them to saddles, and drove the bonds from 26 other starts, and found 0 paths. A path, or another reaction altogether, may exist. Beside those counts, a second search from 22 new starts, with another learned potential, offered DFT no further path. Paths that begin after some other reaction were refused. Products with no other broken bond were also sought from every side of the bond. A further try sought open lines along which to lead the etchant to the bond, but none looked promising in PET-MAD, so DFT followed none.", "zero_point_terms": "They are harmonic, from the vibrations of 10 atoms at and around the reacting bonds, with all the others held. DFT's are from central differences of 0.03 Å, which soften the turning of an X–H, so that a free H₂'s or HF's reads up to about 200i cm⁻¹. "}, "known_errors": ["Where 17 saddles from the same search were set against experiments, mostly for small molecules on silicon and metals, r²SCAN+rVV10's energy from the gas was off by 0.38 eV on average (70% of their mean size), and too low in 16. Against seven measured activation energies of eliminations from silanes, halodisilanes and germanes in the gas, r²SCAN+rVV10 with zero-point terms was off by 0.18 eV on average (8%), and missed our mark on the changes between like reactions (0.28 eV off, or about 100% of their mean size). On those molecules ωB97M-V (7%) and CCSD(T) (5%) met our marks. The highest step of one atom's removal didn't predict the measured activation energies of eight whole etches of Si and SiO₂, and missed our mark. Three of those, all by halogens or their atoms, had a stage for which no path to a stable product was found, and the other five were off by 0.8 eV on average (about 80%). These checks, and any counts of repeated searches, are from calculations in our DFT code, another code. The quickest 26 of 28 steps that were searched afresh in both codes had the same sort of outcome, though in one a search found only a part of the path. Their r²SCAN+rVV10 barriers and other energies differed by a mean 0.018 eV (under 2%), and by at most 0.05 eV but for two reaction energies (0.13 and 0.28 eV), whose searches probably found different products. The other 2 weren't compared.", "In a random 44 steps with a whole barrier, a harder search from another seed moved that by a mean 0.04 eV (3%), and lowered no highest saddle by over 0.05 eV, but in two it found only a barrier 0.3 or 0.5 eV (5 or 48%) higher. Of eight with a partial or stray path, it lowered one by 1.05 eV (75% of those barriers' mean). Of 11 with no barrier, it gave a saddle in one. ", "Energies are electronic ones, extrapolated to no smearing, with no zero-point, thermal or entropy terms and no spin–orbit coupling. They hold for this slab and coverage, and the slab's size wasn't varied for this case."], "doubts": ["In this step both of the molecule's halves form new bonds. A step in which one atom is taken and the rest escapes as a radical wasn't searched, and may be easier."], "reacting_bonds": {"mechanism_searched": "The reacting C atom gains F, and the Si atom from which it parts gains F.", "where_the_product's_search_began": "directly", "bonds_to_form": ["C49–F81", "Si52–F82"], "bonds_to_break": ["F81–F82", "C49–Si52"]}, "outcome": "No path for this step was found, so the barrier is unknown. The search ended thus: “The search with the potential found no path.” The product is the lowest that a separate search with the potential found, relaxed by DFT.", "values": [{"quantity": "barrier", "definition": "No path was found.", "eV": null}, {"quantity": "reaction energy", "definition": "The energy of the surface after the step less that of the reactants apart. It's negative where the step releases energy.", "eV": {"r²SCAN+rVV10": -7.18, "HSE06-D3(BJ)": -6.96, "rev-vdW-DF2": -6.72, "RPBE": -6.07}, "agreement": "The slab's 3 methods with dispersion agree on the sign, and span 0.46 eV, or 6% of r²SCAN+rVV10's value. RPBE, without dispersion, has the same sign as r²SCAN+rVV10.", "zero_point_term_to_add_eV": {"r²SCAN+rVV10": 0.09}}], "states": {"about": "All of these are r²SCAN+rVV10's, unless a key names another method. An atom's number is its place in the cell, and a bonded neighbour is any atom within about 1.3 times the sum of the covalent radii, which at a saddle can be a mere contact. Energies count from the surface before the step, with any arriving gas far away. A slab's gap and edges are those of the whole thin slab at its k-points, surface states and underside included, so they aren't the material's own. Those points omit Γ, so they can overstate even the slab's gap, and serve only to compare states. Where a molecule has no bound empty level, its LUMO is a state of its box. The dipole is the whole cell's, and is positive where its positive end is on top. Bader's charges are left out where their basins were doubtful, and on a slab with covalent bonds between like atoms, where their signs can mislead. Hirshfeld's are on another scale, and are usually several times smaller. ", "in_order": [{"state": "the surface before the step", "is": "a minimum", "lengths_Å": {"C49–Si52": 2.02}, "bonded_neighbours_Å": {"C49": "F73 1.41, Si48 1.98, Si41 1.98, Si52 2.02", "Si52": "F76 1.60, C49 2.02, Si43 2.37, Si44 2.37"}, "hirshfeld_charges_e": {"C49": -0.11, "Si52": 0.26}, "gap_eV": {"r²SCAN+rVV10": 1.37, "HSE06-D3(BJ)": 1.84}, "band_edges_from_the_vacuum_eV": {"r²SCAN+rVV10": {"highest_filled": -6.77, "lowest_empty": -5.4}, "HSE06-D3(BJ)": {"highest_filled": -7.12, "lowest_empty": -5.28}}, "dipole_e_Å": -1.0}, {"state": "the arriving gas", "is": "a molecule of F₂", "lengths_Å": {"F81–F82": 1.4}, "bonded_neighbours_Å": {"F81": "F82 1.40", "F82": "F81 1.40"}, "hirshfeld_charges_e": {"F81": 0.0, "F82": 0.0}, "homo_lumo_gap_eV": {"r²SCAN+rVV10": 4.66, "HSE06-D3(BJ)": 7.13}}, {"state": "the surface after the step", "is": "a minimum", "energy_eV": -7.18, "lengths_Å": {"C49–F81": 1.39, "Si52–F82": 1.58, "F81–F82": 2.52, "C49–Si52": 4.09}, "bonded_neighbours_Å": {"C49": "F81 1.39, F73 1.39, Si48 2.00, Si41 2.00", "Si52": "F82 1.58, F76 1.61, Si44 2.35, Si43 2.35", "F81": "C49 1.39", "F82": "Si52 1.58"}, "hirshfeld_charges_e": {"C49": 0.04, "Si52": 0.34, "F81": -0.09, "F82": -0.17}, "gap_eV": {"r²SCAN+rVV10": 1.44, "HSE06-D3(BJ)": 1.92}, "band_edges_from_the_vacuum_eV": {"r²SCAN+rVV10": {"highest_filled": -6.8, "lowest_empty": -5.36}, "HSE06-D3(BJ)": {"highest_filled": -7.16, "lowest_empty": -5.25}}, "dipole_e_Å": -1.02}]}, "structures": {"about": "Positions in Å of the reacting groups and the atoms that hold them, with the vacuum along +z. The minima and saddles are r²SCAN+rVV10's. The slab is periodic in its plane, so two bonded atoms may be printed a cell apart.", "the surface before the step": "Si41 4.04 6.51 13.70; Si43 3.99 1.47 13.70; Si44 6.69 4.16 13.70; Si48 1.64 4.11 13.70; C49 3.24 4.92 14.56; Si52 4.66 3.49 14.75; F73 2.88 5.27 15.88; F76 4.80 3.35 16.33", "the surface after the step": "Si41 4.00 6.65 13.67; Si43 4.03 1.38 13.72; Si44 6.77 4.13 13.72; Si48 1.50 4.16 13.67; C49 2.71 5.45 14.61; Si52 5.59 2.57 15.02; F73 1.88 6.28 15.35; F76 6.70 1.46 15.38; F81 3.43 4.72 15.54; F82 5.10 3.06 16.45"}, "run_times": ["r²SCAN+rVV10 relaxation in VASP, with the learned potential PET-MAD choosing the steps, 2 runs (80 atoms): 794 to 811 s each on 16 vCPUs (AMD EPYC).", "r²SCAN+rVV10 single point in VASP, after a rough start in RPBE, 11 runs (80 to 82 atoms): 242 to 3,114 s each on 32 vCPUs (AMD EPYC, Intel Xeon).", "search for the step's paths with the learned potential PET-MAD and D3(BJ), 2 runs (82 atoms): 950 to 4,314 s each on 16 vCPUs (AMD EPYC).", "starts for a second search with the learned potential PET-MAD and D3(BJ), 2 runs (82 atoms): 172 to 287 s each on 8 vCPUs (AMD EPYC).", "searches for saddles and their ends with a learned potential, and not DFT, 2 runs (82 atoms): 113 to 296 s each on one shared H100.", "search for the lowest product with the learned potential PET-MAD and D3(BJ) (82 atoms): 201 s on 16 vCPUs (Intel Xeon).", "r²SCAN+rVV10 relaxation of a molecule in VASP, with the learned potential PET-MAD choosing the steps (2 atoms): 123 s on 8 vCPUs (AMD EPYC).", "r²SCAN+rVV10 single point of a molecule in VASP, after a rough start in RPBE (2 atoms): 95 s on 8 vCPUs (AMD EPYC).", "r²SCAN+rVV10 relaxation in VASP, with the learned potential PET-MAD choosing the steps, 6 runs (80 to 82 atoms): 285 to 1,120 s each on 32 vCPUs (AMD EPYC, Intel Xeon).", "rev-vdW-DF2 single point of a molecule in VASP, after a rough start in RPBE (2 atoms): 82 s on 8 vCPUs (AMD EPYC).", "RPBE single point of a molecule in VASP, after a rough start in RPBE (2 atoms): 48 s on 8 vCPUs (AMD EPYC).", "HSE06-D3(BJ) single point of a molecule in VASP, after a rough start in RPBE (2 atoms): 30 s on 8 vCPUs (AMD EPYC).", "rev-vdW-DF2 single point in VASP, after a rough start in RPBE, 6 runs (80 to 82 atoms): 217 to 3,043 s each on 16 vCPUs (AMD EPYC, Intel Xeon).", "RPBE single point in VASP, after a rough start in RPBE, 6 runs (80 to 82 atoms): 134 to 1,268 s each on 16 vCPUs (AMD EPYC).", "HSE06-D3(BJ) single point in VASP, after a rough start in RPBE, 6 runs (80 to 82 atoms): 591 to 2,754 s each on 32 vCPUs (AMD EPYC, Intel Xeon).", "r²SCAN+rVV10 force constants by finite differences in VASP, 6 runs (80 to 82 atoms): 2,890 to 5,038 s each on 32 vCPUs (AMD EPYC, Intel Xeon).", "r²SCAN+rVV10 force constants by finite differences in VASP (2 atoms): 323 s on 8 vCPUs (AMD EPYC).", "r²SCAN+rVV10 search for saddles and their ends in VASP, with the learned potential PET-MAD choosing the steps (82 atoms): 25,487 s on 32 vCPUs (AMD EPYC).", "search for open lines to the bond with the learned potential PET-MAD and D3(BJ) (82 atoms): 379 s on 16 vCPUs (Intel Xeon).", "search for an intact product with the learned potential PET-MAD and D3(BJ) (82 atoms): 287 s on 16 vCPUs (Intel Xeon)."]}